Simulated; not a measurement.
{"property": "XPS core-level shifts at a defect", "host": "In₀.₅Ga₀.₅As, with In and Ga in alternate (001) planes (the real alloy is mostly random)", "formula": "InGaAs2", "space_group": "P-4m2", "defect": "a vacancy of As next to an interstitial H", "symbol": "v_As–H_i(+2)", "charge": 2, "series": ["Core-level shifts of the host's atoms around an interstitial guest next to a vacancy of As in In₀.₅Ga₀.₅As, with In and Ga in alternate (001) planes (the real alloy is mostly random)"], "method": "Every value is calculated by DFT, and not measured, in the plane-wave PAW program VASP 6.6.1. The cell has 216 sites, on a lattice from r²SCAN in our DFT code, with one mean-value k-point, a cutoff of 410 eV, a finer grid for the density than usual and the PAW files As_GW, Ga_GW, H and In. The Ga that gets a hole has Ga_d_GW instead, whose d shell is in the valence, both with the hole and without, but not in the relaxation or the table of atoms. The In that gets a hole has In_d instead, whose d shell is in the valence, both with the hole and without, but not in the relaxation or the table of atoms. The start is the lowest state of this charge in an earlier search of many sites, shapes and spins, in r²SCAN and HSE06. Its relaxation is in the meta-GGA r²SCAN, as a closed shell. That state's bonds, charges and core levels are used to choose at most three atoms, within 5.5 Å of the defect. On that structure, r²SCAN, the screened hybrid HSE06 and the GGA PBEsol give each one's binding energy as the difference of two total energies (ΔSCF), without and with a whole core hole. Its electron leaves the cell, the valence electrons relax, and the atoms and the other core electrons are held. The hole has no spin, and there is no spin–orbit coupling. Such an energy holds a constant of the PAW file, so only its shift is given, from a reference in the same supercell. Our own code aligns each cell with the perfect one by its far atoms' core levels, and takes out the potential of a charged defect's images, as Kumagai and Oba's point charges (Phys. Rev. B 89, 195205) in the crystal's calculated static permittivity. Bader charges are from critic2, with the smooth valence density summed in the whole density's basins, so they can differ from all-electron ones. The warm-ups start from neutral atoms' density, which in a charged cell draws a harmless warning from VASP's mixer (BRMIX).", "definitions": "A positive shift is to a higher binding energy. It's that between two peaks of one sample, with one Fermi level, in the limit of few defects. A defect that moves the Fermi level also moves all the peaks together, which isn't counted. A charged defect's own potential is counted, with no screening by free carriers or by a nearby defect of the other sign. The initial-state part is from the Kohn–Sham core level in the ground state, and the screening part is the rest, which is negative where the electrons screen the hole better than at the reference. The final state is the one that an SCF with a closed shell reached, and there are no satellites, widths or intensities. Few atoms lie beside a dilute defect, so a shift doesn't show that its peak could be seen. A small v is a vacancy.", "lab_check": "This method missed its lab check, whose mark was a mean miss of 25%. On 36 shifts of a host's atom with one or two known bonds changed, r²SCAN's mean miss was 0.63 eV, or 56% of the measured shifts' mean size (59% in HSE06 and 52% in PBEsol). Of the 34 that were measured at 0.3 eV or more, it gave 33 the right sign and 1 almost no shift, but it gave the smaller shift of Si–H in silicon the wrong sign. All are lines of O, C, Si, Ge or As, so no metal's line was checked, and none was measured at a lone defect in a bulk crystal. They are of the same bond at a surface, at an interface or in a film, where its strain, screening and charge differ. Our shift was too large in 13 of the 14 where our defect was charged (mostly O–H), and too small in 15 of the 22 where it was neutral. On 6 shifts between two forms of a guest, mostly in heavily doped or implanted samples, r²SCAN's mean miss was 2.55 eV (89%), with every sign right. Most of that miss is from two shifts in SiO₂ between forms of opposite charge, which it made about 2.5 times too large.", "known_error": "In our tests in r²SCAN, a cell about twice as large moved 35 shifts at 16 charged defects by a mean 0.02 eV (1.5% of their mean size) and at most 0.08, and 12 shifts at 6 neutral ones by a mean 0.04 eV (6%) and at most 0.15, at a deep defect in silicon. A cutoff of 600 eV with harder PAW files for the light elements moved 20 shifts by a mean 0.01 eV (0.7%). Like atoms' core levels in the perfect cells differ by up to 0.04 eV, and mostly by under 0.01, so a shift of under 0.1 eV means little. Searching 61 defects again, with three times the random moves, found a lower state at 7 of their 183 stable charges (4%).", "notes": ["H has no core level.", "With one k-point, atoms that should be alike beside a deep defect in silicon can differ in their places and shifts, and the most shifted of them is the one given. This host's narrow gap probably gives it the same error.", "This PAW file for As freezes the shallow 3d shell that holds the hole, which can put its shifts off, above all beside O or F. "], "lines": [{"line": "In 3d", "atom": "In2", "which": "the In whose bonds the defect changes most, or one of several such, which is on or near a site of its own, 2.0 Å from the nearest part of the defect", "neighbours_in_r²SCAN": "1 H at 2.02 Å and 3 As at 2.61 to 2.66 Å", "Bader_charge_in_r²SCAN_e": 0.74, "against": "the line of In in the perfect crystal", "shift_eV": {"r²SCAN": 0.67, "HSE06": 0.73, "PBEsol": 0.58}, "agreement_between_methods": "The three methods agree on the sign. They span 0.15 eV, or 23% of their mean size.", "parts_in_r²SCAN_eV": {"initial_state": 0.69, "screening": -0.02}, "alignment_and_images_included_in_r²SCAN_eV": 0.27, "reference_sites_in_r²SCAN": [{"neighbours": "4 As at 2.63 Å", "Bader_charge_e": 0.71}]}, {"line": "As 3d", "atom": "As10", "which": "of the As at and around the defect, the one with the largest initial-state shift, which is on or near a site of its own, 4.0 Å from the nearest part of the defect", "neighbours_in_r²SCAN": "2 Ga at 2.49 Å and 2 In at 2.66 to 2.68 Å", "Bader_charge_in_r²SCAN_e": -0.67, "against": "the line of As in the perfect crystal", "shift_eV": {"r²SCAN": 0.53, "HSE06": 0.55, "PBEsol": 0.5}, "agreement_between_methods": "The three methods agree on the sign. They span 0.05 eV, or 9% of their mean size.", "parts_in_r²SCAN_eV": {"initial_state": 0.58, "screening": -0.05}, "alignment_and_images_included_in_r²SCAN_eV": 0.26, "reference_sites_in_r²SCAN": [{"neighbours": "2 Ga at 2.48 Å and 2 In at 2.63 Å", "Bader_charge_e": -0.69}]}, {"line": "Ga 2p", "atom": "Ga5", "which": "the Ga whose bonds the defect changes most, or one of several such, which is on or near a site of its own, 3.1 Å from the nearest part of the defect", "neighbours_in_r²SCAN": "3 As at 2.40 to 2.41 Å", "Bader_charge_in_r²SCAN_e": 0.63, "against": "the line of Ga in the perfect crystal", "shift_eV": {"r²SCAN": 0.86, "HSE06": 0.95, "PBEsol": 0.78}, "agreement_between_methods": "The three methods agree on the sign. They span 0.17 eV, or 20% of their mean size.", "parts_in_r²SCAN_eV": {"initial_state": 0.92, "screening": -0.06}, "alignment_and_images_included_in_r²SCAN_eV": 0.26, "reference_sites_in_r²SCAN": [{"neighbours": "4 As at 2.48 Å", "Bader_charge_e": 0.68}]}], "structure_in_r²SCAN": {"shape": "One H lies between the sites, with 2 In at 2.02 Å. A 4-fold site of As is empty, 1.02 Å from the H.", "largest_force_eV_per_Å": 0.03, "triplet_above_the_closed_shell_at_this_structure_and_k_point_eV": 1.16, "primitive_cell_Å": ["4.1530 0.0000 0.0000", "0.0000 4.1530 0.0000", "0.0000 0.0000 5.9224"], "supercell_matrix": [[3, -3, 0], [3, 3, 0], [0, 0, 3]], "nearest_image_Å": 17.6}, "run_times": ["r²SCAN relaxation in VASP, with core levels and a triplet's single point (216 atoms): 3,039 s on 16 vCPUs (AMD EPYC).", "r²SCAN relaxation of the perfect cell in VASP, with core levels (216 atoms): 1,506 s on 16 vCPUs (AMD EPYC).", "r²SCAN single point in VASP, and its Bader charges in critic2, 2 runs (216 atoms): 856 to 931 s each on 16 vCPUs (AMD EPYC, Intel Xeon).", "r²SCAN single points without a core hole and with each, in VASP, from a semilocal warm-up, 6 runs (216 atoms): 770 to 2,804 s each on 16 vCPUs (AMD EPYC, Intel Xeon).", "HSE06 single point without a core hole, in VASP, from a semilocal warm-up, 6 runs (216 atoms): 2,165 to 3,449 s each on 16 vCPUs (AMD EPYC, Intel Xeon).", "HSE06 single point with a core hole, in VASP, from a semilocal warm-up, 6 runs (216 atoms): 2,270 to 3,336 s each on 16 vCPUs (AMD EPYC).", "PBEsol single points without a core hole and with each, in VASP, from a semilocal warm-up, 6 runs (216 atoms): 593 to 1,661 s each on 16 vCPUs (AMD EPYC, Intel Xeon).", "PBEsol single point without a core hole, in VASP, from a semilocal warm-up (216 atoms): 262 s on 16 vCPUs (AMD EPYC)."]}